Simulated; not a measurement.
{"formula": "MnAu14Al", "space_group": "P4/mmm", "property": "electric field gradients and quadrupole couplings", "method": {"name": "r²SCAN", "program": "dft", "known_error": "In our tests on 74 crystals, none a known magnet or with a U, 83 quadrupole couplings lay typically 10% from the measured ones, but small ones can be far off, and in four salts with nearly degenerate d orbitals Fe's Mössbauer splittings were mostly 1.6 to 3 times too large."}, "notes": ["Spin–orbit coupling is left out, which can move the gradients at and beside Au. In our tests it moved some heavy elements' by next to nothing, and Bi's in Bi₂Se₃ by over half.", "The gradients are those of the magnetic state, whose order, uneven filling of the orbitals or slight distortion can give a site a gradient or an asymmetry that the structure's symmetry forbids. An NQR line leaves out the hyperfine field of that order, which would split it.", "The remaining notes are on the crystal's structure and ground state.", "r²SCAN can give a metal moments that are too large, or that the real one lacks, and can choose the wrong order."], "caution": "Some of these results are doubtful; see the notes after them.", "values": {"sites": null}, "structure": {"cell": {"a": 5.788, "c": 8.223}, "sites": [["Mn", "1a", 0, 0, 0], ["Au", "1b", 0, 0, 0.5], ["Au", "1d", 0.5, 0.5, 0.5], ["Au", "2e", 0, 0.5, 0.5], ["Au", "2f", 0, 0.5, 0], ["Au", "8r", 0.2511, 0.2511, 0.2417], ["Al", "1c", 0.5, 0.5, 0]], "relaxed_in": "r²SCAN", "starting_structure": "a calculated one from the Alexandria database"}, "ground_state": {"method": "r²SCAN", "program": "dft", "energy_above_hull_meV_per_atom": 22, "magnetic_order": "antiferromagnetic"}, "notes_on_the_results": {"notes": ["The gradients are for atoms at rest. Vzz is the tensor's principal value of largest size, in 10²¹ V/m², and η its asymmetry. C_Q is the size of eQVzz/h, for ¹⁹⁷Au, which has spin 3/2 and Q = +547 mb (Stone, IAEA, INDC(NDS)-0833, 2021). A site's number counts its element's sites in the structure's order. None is given as a value, since a gradient at Au didn't settle.", "The gradient at Au1 didn't settle, since its Vzz of about +1.33 changes by 0.48 on a coarser mesh of k-points.", "At Au2, Vzz = +2.57 along c and η = 0.00, so ¹⁹⁷Au has C_Q = 33.9 MHz and its NQR line at 17.0 MHz. A coarser mesh of k-points changes it by 11%.", "The gradient at Au3 didn't settle, since its Vzz of about −1.27 changes by 0.43 on a coarser mesh of k-points.", "At Au4, Vzz = −9.27 along c and η = 0.23, so ¹⁹⁷Au has C_Q = 123 MHz and its NQR line at 61.8 MHz. A coarser mesh of k-points changes it by 12%.", "At Au5, Vzz = −5.09 at right angles to c and η = 0.43, so ¹⁹⁷Au has C_Q = 67.3 MHz and its NQR line at 34.7 MHz. A coarser mesh of k-points changes it by 12%.", "By Löwdin's projections, Au2's d orbitals hold 9.80 electrons, and dxy + dx²−y² − (dxz + dyz)/2 − dz² is 0.00, with z along the axis of Vzz; Au4's d orbitals hold 9.72 electrons, and dxy + dx²−y² − (dxz + dyz)/2 − dz² is −0.02, with z along the axis of Vzz; Au5's d orbitals hold 9.74 electrons, and dxy + dx²−y² − (dxz + dyz)/2 − dz² is −0.01, with z along the axis of Vzz. These counts move charge from anions to cations, so they compare only between sites with like neighbours, and to about 0.03 electron. A positive imbalance makes Vzz more positive, but uneven p orbitals, which aren't counted, often outweigh it.", "Vzz at other sites: Mn −0.61, Al −0.17. Vzz at Al is unsure, since it changes much with the k-points.", "At another element's site that isn't called unsure, a coarser mesh of k-points may change the gradient by up to a quarter, or by 0.04 × 10²¹ V/m² where it is small.", "The remaining notes are on the crystal's structure and ground state.", "The crystal's relaxation began in space group Amm2 with 16 atoms in the primitive cell, and ended within 0.03 Å of the higher symmetry of space group P4/mmm."]}, "run_times": {"this_property": ["r²SCAN single point with electric field gradients, 2 runs (32 atoms, spin-polarised, 800 eV cutoff): 7.0 min (96 k-points) and 13 min (200 k-points) on 16 vCPUs.", "r²SCAN single point (32 atoms, 288 k-points, spin-polarised): 7.4 min on 16 vCPUs (Intel Xeon).", "Together these used 7.5 vCPU-hours."]}}